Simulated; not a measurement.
{"formula": "LiCdSb", "space_group": "F-43m", "property": "band gap", "method": {"name": "HSE06, without phonons or spin–orbit coupling, but for the values that name the coupling", "program": "dft", "known_error": "In our tests on 150 semiconductors to which it gave 1 to 4 eV, HSE06 missed the measured gap by 0.3 eV on average, and was up to about 1 eV too narrow in ionic ones."}, "notes": ["The change that spin–orbit coupling makes to the gap is from HSE06 made self-consistent with it.", "In our tests on 16 gaps under 4 eV, HSE06 with the coupling was 0.2 eV narrower than measured on average, and it can be 1 eV narrower in an ionic crystal."], "structure": {"cell": {"a": 6.648}, "sites": [["Li", "4a", 0, 0, 0], ["Cd", "4b", 0.5, 0.5, 0.5], ["Sb", "4c", 0.25, 0.25, 0.25]], "relaxed_in": "r²SCAN+rVV10", "starting_structure": "a calculated one from the Open Quantum Materials Database"}, "values": {"band_gap_eV": 1.05, "gap_type": "direct", "valence_top_at": "Γ", "conduction_bottom_at": "Γ", "least_direct_gap_eV": 1.05, "band_gap_with_spin_orbit_eV": 0.82, "least_direct_gap_with_spin_orbit_eV": 0.82}, "ground_state": {"method": "r²SCAN+rVV10", "program": "dft", "energy_above_hull_meV_per_atom": 0, "band_gap_eV": 0.81, "band_gap_with_spin_orbit_eV": 0.61, "magnetic_order": "none"}, "run_times": {"this_property": ["HSE06 single point with band energies (3 atoms, 6×6×6 k-mesh, bands at 1 k-point): 7 s on 16 vCPUs (AMD EPYC).", "HSE06 single point (3 atoms, 4×4×4 k-mesh): 6 s on 16 vCPUs (Intel Xeon).", "HSE06+SOC single point (3 atoms, 4×4×4 k-mesh): 15 s on 16 vCPUs (Intel Xeon).", "Together these used 7.5 vCPU-minutes."]}}